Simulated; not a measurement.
{"formula": "RbCu2I3", "space_group": "Pnma", "property": "band gap", "method": {"name": "HSE06, without phonons or spin–orbit coupling, but for the values that name the coupling", "program": "dft", "known_error": "In our tests on 80 compounds of Cu or Ag, HSE06 missed the measured gap by 0.35 eV on average, and was usually too narrow."}, "notes": ["The change that spin–orbit coupling makes to the gap is from HSE06 made self-consistent with it.", "HSE06's band edges weren't searched for again with the coupling, so its gap with that may really be narrower.", "The remaining notes are on the crystal's structure and ground state.", "r²SCAN binds monovalent Cu in halides too weakly against divalent Cu and the metal, by 0.3 to 0.5 eV for each Cu atom in our tests against measurement. So it makes the real CuCl, CuBr and CuI unstable, and halides with less Cu too stable."], "caution": "The crystal's structure or ground state is in some doubt; see the notes after the results.", "structure": {"cell": {"a": 13.689, "b": 5.185, "c": 11.109}, "sites": [["Rb", "4c", 0.1797, 0.25, 0.0245], ["Cu", "8d", 0.0207, 0.001, 0.3397], ["I", "4c", 0.1095, 0.25, 0.5239], ["I", "4c", 0.3314, 0.25, 0.7503], ["I", "4c", 0.4266, 0.25, 0.3278]], "relaxed_in": "r²SCAN+rVV10", "starting_structure": "a calculated one from the Materials Project"}, "values": {"band_gap_eV": 3.62, "gap_type": "direct", "valence_top_at": "Γ", "conduction_bottom_at": "Γ", "least_direct_gap_eV": 3.62, "band_gap_with_spin_orbit_eV": 3.4, "least_direct_gap_with_spin_orbit_eV": 3.4}, "ground_state": {"method": "r²SCAN+rVV10", "program": "dft", "energy_above_hull_meV_per_atom": 5, "band_gap_eV": 2.67, "band_gap_with_spin_orbit_eV": 2.56, "magnetic_order": "none"}, "notes_on_the_results": {"notes": ["The remaining notes are on the crystal's structure and ground state.", "The crystal's relaxation moved far from the starting structure.", "The ground state's band edges weren't searched for again with spin–orbit coupling, so its gap with that may be too wide."]}, "run_times": {"this_property": ["HSE06 single point with band energies (24 atoms, 12 k-points, bands at 4 k-points): 73 s on 32 vCPUs (AMD EPYC).", "HSE06 single point (24 atoms, 6 k-points): 24 s on 16 vCPUs (AMD EPYC).", "HSE06+SOC single point (24 atoms, 6 k-points): 3.7 min on 32 vCPUs (Intel Xeon).", "Together these used 2.7 vCPU-hours."]}}